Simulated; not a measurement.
{"formula": "La2O2(O2)", "space_group": "C2/m", "property": "band gap under pressure", "method": {"name": "r²SCAN, from cells of slightly less and more volume with the shape and atoms relaxed, at 0 K", "program": "dft", "known_error": "In our tests of r²SCAN on nine mostly stiff crystals without moments, the gap's dE/d ln V was on average 1.0 eV from the measured one and its dE/dP 7 meV per GPa, though a soft crystal's error per GPa can be many times that."}, "notes": ["The remaining notes are on the crystal's structure and ground state.", "The gap in r²SCAN is typically 20 to 30% too narrow, by our tests."], "caution": "Some of these results are doubtful; see the notes after them.", "values": {"gap_slope_with_pressure_meV_per_GPa": -5.8, "gap_slope_with_log_volume_eV": 0.71, "least_direct_gap_slope_with_log_volume_eV": -0.26, "hydrostatic_bulk_modulus_GPa": 123}, "structure": {"cell": {"a": 6.339, "b": 4.373, "c": 6.587, "beta": 93.94}, "sites": [["La", "4i", 0.1978, 0, 0.7335], ["O", "4g", 0, 0.3312, 0], ["O", "4i", 0.1787, 0, 0.3673]], "relaxed_in": "r²SCAN", "starting_structure": "a calculated one from the Alexandria database"}, "ground_state": {"method": "r²SCAN", "program": "dft", "energy_above_hull_meV_per_atom": 37, "band_gap_eV": 3.22, "magnetic_order": "none"}, "notes_on_the_results": {"notes": ["With 2% less and more volume (steps of 0.02 in ln V), and the shape and atoms relaxed, the pressure changes by +2.54 and −2.36 GPa, which is a bulk modulus of 123 GPa. Each 1% of volume changes a by 0.56%, b by 0.12% and c by 0.33%, and the angles too.", "The r²SCAN gap changes by −18 meV when squeezed and by +11 meV when stretched, so dE/d ln V is 0.71 eV and dE/dP is −5.8 meV per GPa. The two sides differ, so that slope is rough.", "The least direct gap changes by +5 meV when squeezed and by −6 meV when stretched, so its dE/d ln V is −0.26 eV and its dE/dP is 2.1 meV per GPa.", "A slope of under 1 eV in the volume is within the method's error, so even its sign is unsure.", "The remaining notes are on the crystal's structure and ground state.", "The crystal lies 37 meV per atom above another structure of this formula, one built by analogy with a form of NdO₂, in space group C2/m too but with its atoms arranged differently."]}, "run_times": {"this_property": ["r²SCAN relaxation in a fixed cell, 9 runs (6 atoms, 420 k-points): from 7 s (1 step) to 21 s (5 steps) on 16 vCPUs (AMD EPYC), summing to 96 s.", "r²SCAN single point with band energies, 3 runs (6 atoms, 108 k-points, bands at 107 k-points): 8 to 11 s each on 4 vCPUs (AMD EPYC), summing to 29 s.", "Together these used 28 vCPU-minutes."]}}